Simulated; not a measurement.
{"formula": "LaTiNbO6", "space_group": "C2", "property": "Bader charges", "method": {"name": "r²SCAN, with Bader's analysis of the density", "program": "our DFT code", "known_error": "In our tests on over 100 crystals, our DFT code's and VASP's mean charges of an element differed by 0.01 e in the median, and by about 0.3 e at most, in perchlorates, where our DFT code's match a calculation with all the electrons."}, "notes": ["Sites are numbered by element in the order of the structure's list, and are given only where an element's atoms differ by 0.05 e or more.", "A Bader charge is not an oxidation state: in a salt it's usually smaller, and in an alloy it also counts how the atoms share the space.", "Our own script averages the atoms' charges, and gives any maximum of the density on a bond between two like atoms of a non-metal or metalloid to those atoms.", "The remaining notes are on the crystal's structure and ground state.", "In a wide-gap oxide of Ti, V, Nb, Ta, Mo or W, the gap in r²SCAN is typically 0 to 15% below the measured edge of absorption, by our tests."], "values": {"mean_charges_e": {"La": 2.29, "Ti": 2.33, "Nb": 2.84, "O": -1.24}, "charges_of_unlike_sites_e": {"O1": -1.23, "O2": -1.28, "O3": -1.28, "O4": -1.22, "O5": -1.23, "O6": -1.23}, "mean_basin_volumes_Å3": {"La": 18.4, "Ti": 6.9, "Nb": 9.0, "O": 14.0}}, "structure": {"cell": {"a": 11.191, "b": 8.858, "c": 5.273, "beta": 115.06}, "sites": [["La", "2a", 0, 0, 0], ["La", "2b", 0, 0.3796, 0.5], ["Ti", "4c", 0.236, 0.6059, 0.2023], ["Nb", "4c", 0.2304, 0.77, 0.6955], ["O", "4c", 0.1411, 0.6063, 0.7931], ["O", "4c", 0.1406, 0.1498, 0.4041], ["O", "4c", 0.141, 0.2279, 0.9029], ["O", "4c", 0.1406, 0.7678, 0.2865], ["O", "4c", 0.1404, 0.9343, 0.7724], ["O", "4c", 0.1462, 0.4467, 0.2785]], "relaxed_in": "r²SCAN", "starting_structure": "a calculated one from the Materials Project"}, "ground_state": {"method": "r²SCAN", "program": "our DFT code", "energy_above_hull_meV_per_atom": 14, "magnetic_order": "none"}, "notes_on_the_results": {"notes": ["The remaining notes are on the crystal's structure and ground state.", "The crystal lies 14 meV per atom above another structure of this formula, one from the Materials Project in space group Pna2_1."]}, "run_times": {"this_property": ["Our DFT code, r²SCAN single point with Bader charges (18 atoms, 175 k-points): 19 s on 16 vCPUs (AMD EPYC)."]}}